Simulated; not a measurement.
{"formula": "Mg2B", "space_group": "P-3m1", "property": "relaxed structure and formation energy", "method": {"name": "r²SCAN", "program": "dft", "known_error": "On alloys and other crystals with few anions or none in our tests, it missed measured formation enthalpies by 0.05 eV per atom and volumes by 1.5% on average. Its competing phases and elements may have used one too. Put on one zero, their energies agreed within 0.13 meV per atom in nine of ten, but about one magnetic run in fifty ended in another state."}, "notes": ["A learned potential took the relaxation's first steps, and DFT finished it. No distortion of lower symmetry was looked for, except any that an order of spins or orbitals brings, so the crystal may be unstable against one.", "The hull is built from a list of measured and predicted phases of these elements, in the same method. Most of those were relaxed by a learned potential and then loosely by DFT, which in a few left the potential's cell as it was.", "The states at the Fermi level are averaged over about 0.1 eV.", "A label such as Mg1 counts that element's sites, in the structure's order.", "The formation energy is relative to hcp Mg and α-rhombohedral B.", "Our list of phases has no other structure of this formula, so none was compared."], "structure": {"cell": {"a": 3.142, "c": 11.108}, "sites": [["Mg", "2c", 0, 0, 0.1482], ["Mg", "2d", "1/3", "2/3", 0.3836], ["B", "2d", "1/3", "2/3", 0.0014]], "relaxed_in": "r²SCAN", "before_relaxation": {"source": "a calculated one from the Alexandria database", "space_group": "P-3m1", "cell": {"a": 3.139, "c": 11.213}, "sites": [["Mg", "2c", 0, 0, 0.1491], ["Mg", "2d", "1/3", "2/3", 0.3826], ["B", "2d", "1/3", "2/3", 0.001]]}}, "values": {"formation_energy_eV_per_atom": -0.069, "energy_above_hull_meV_per_atom": 22, "cohesive_energy_eV_per_atom": 3.27, "band_gap_eV": 0.0, "states_at_fermi_level_per_eV_per_atom": 0.26, "unenhanced_sommerfeld_coefficient_mJ_per_K2_per_mol_of_atoms": 0.62, "density_g_per_cm3": 2.08, "volume_Å3_per_atom": 15.83, "magnetic_order": "none", "dimensions_of_bonding": 3, "is_polar": false, "nearest_neighbours_Å": {"B–B": 1.81, "Mg–B": 2.44, "Mg–Mg": 3.14}, "neighbours": {"Mg1": "6 B (3 at 2.44 and 3 at 2.46 Å) and 9 Mg (6 at 3.14 and 3 at 3.18 Å)", "Mg2": "12 Mg (6 at 3.14, 3 at 3.16 and 3 at 3.18 Å) [cuboctahedron]", "B": "3 B at 1.81 Å and 6 Mg (3 at 2.44 and 3 at 2.46 Å)"}, "lowest_mixture_of_other_formulas": [{"formula": "MgB2", "space_group": "P6/mmm", "share_of_atoms": 0.5, "formation_energy_eV_per_atom": -0.182, "structure_is_from": "the Materials Project"}, {"formula": "Mg", "share_of_atoms": 0.5}], "energy_above_that_mixture_meV_per_atom": 22}, "notes_on_the_results": {"notes": ["The relaxed crystal is itself among the listed phases, one from Alexandria.", "No moments survive from a start with parallel spins.", "Its electrons could fill whole bands, but these overlap the next by at least 1.06 eV."]}, "run_times": {"relaxation_and_ground_state": ["The learned potential PET-MAD, first guess at the structure, which DFT may not use (6 atoms): 10 s on 4 vCPUs (Intel Xeon).", "r²SCAN single point, 4 runs (6 atoms): from 3 s (450 k-points, light settings) to 11 s (450 k-points, spin-polarised, light settings) on 4 vCPUs, summing to 25 s.", "r²SCAN relaxation (6 atoms, 576 k-points, 5 steps): 6 s on 4 vCPUs (AMD EPYC).", "r²SCAN relaxation (6 atoms, 1,215 k-points, 4 steps): 4 s on 16 vCPUs (AMD EPYC).", "r²SCAN single point with band energies (6 atoms, 588 k-points, bands at 256 k-points): 15 s on 4 vCPUs (Intel Xeon Platinum 8488C).", "Together these used 4.8 vCPU-minutes."]}}